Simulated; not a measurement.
{"formula": "CdS", "space_group": "I4/m", "property": "effective masses", "method": {"name": "r²SCAN+rVV10 without spin–orbit coupling or phonons, as the bare bands' conductivity masses, averaged over each edge's carriers at 300 K", "program": "The DFT code and BoltzTraP2 26.3.1", "known_error": "In our tests against HSE06 with spin–orbit coupling, r²SCAN's mean masses were 8% off for the electrons of 12 semiconductors and 13% off for the holes of nine, which were mostly too light."}, "notes": ["A carrier's mass is the harmonic mean over directions.", "The distance to the next band is the least at one k-point, among the states within 0.1 eV of the edge.", "The remaining notes are on the crystal's structure and ground state.", "The gap in r²SCAN+rVV10 is typically 20 to 30% too narrow, by our tests."], "caution": "The crystal's structure or ground state is in some doubt; see the notes after the results.", "structure": {"cell": {"a": 10.696, "c": 4.172}, "sites": [["Cd", "8h", 0.1202, 0.2965, 0], ["S", "8h", 0.1102, 0.72, 0]], "relaxed_in": "r²SCAN+rVV10", "starting_structure": "a calculated one from the Alexandria database"}, "values": {"electron_mass_mₑ": 0.22, "electron_density_of_states_mass_mₑ": 0.21, "effective_density_of_conduction_states_at_300_K_per_cm3": 2.5e+18, "conduction_bottom_at": "Γ", "distance_to_the_next_conduction_band_eV": 2.18, "hole_mass_mₑ": 0.83, "hole_masses_by_direction_mₑ": {"in the ab plane": 2.7, "along c": 0.35}, "hole_density_of_states_mass_mₑ": 1.3, "effective_density_of_valence_states_at_300_K_per_cm3": 3.6e+19, "valence_top_at": "Γ", "distance_to_the_next_valence_band_eV": 0.26}, "measured": ["Measured on CdS (P63mc): electron mass 0.2 m_e (0 K).", "Measured on CdS (wurtzite, zincblende): electron mass 0.21 m_e (300 K).", "Measured on CdS (wurtzite, P63mc): hole mass 0.8 m_e.", "Measured on CdS (wurtzite, P63mc): hole mass 0.7 m_e (in the basal plane, heavy hole).", "Measured on CdS (wurtzite, P63mc): hole mass 0.81 m_e (along c, B valence band).", "Measured on CdS (P63mc): hole mass 0.8 m_e (density-of-states).", "Measured on CdS (wurtzite, P63mc): hole mass 0.7 m_e (in the basal plane, A valence band).", "Measured on CdS (phase not stated): hole mass 0.8 m_e (weighted average)."], "ground_state": {"method": "r²SCAN+rVV10", "program": "dft", "energy_above_hull_meV_per_atom": 136, "magnetic_order": "none"}, "notes_on_the_results": {"notes": ["The remaining notes are on the crystal's structure and ground state.", "The crystal lies 136 meV per atom above another structure of this formula, a measured one (COD 1011054) in space group P6_3mc."]}, "run_times": {"this_property": ["r²SCAN+rVV10 single point with band energies, 2 runs (8 atoms, 48 k-points): 8 s (bands at 29 k-points) and 9 s (bands at 50 k-points) on 4 vCPUs (AMD EPYC).", "r²SCAN+rVV10 single point with band energies, 4 runs (8 atoms, 48 k-points): from 5 s (bands at 107 k-points) to 10 s (bands at 320 k-points) on 16 vCPUs, summing to 30 s.", "BoltzTraP2, band interpolation and Boltzmann transport (8 atoms, 4 bands, 296 irreducible k-points): 16 s on 4 vCPUs (Intel Xeon).", "Together these used 10 vCPU-minutes."]}}